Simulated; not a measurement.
{"film": "amorphous In–Ga–Zn oxide (In:Ga:Zn = 1:2:1)", "defect": "an oxygen vacancy", "method": "Plane-wave PAW DFT in VASP 6.6.1, with the potentials In_d, Ga_d_GW, Zn, O and H, at 450 eV, in a periodic amorphous cell of about 72 metal atoms, made self-consistent at the one k-point (¼, ¼, ¼). Each run begins with a rough one in PBEsol, which in a charged cell gives a BRMIX warning, as it starts from neutral atoms. Every run is a single point at a structure that r²SCAN relaxed in our DFT code, in a cell that a learned potential had quenched. A defect's structure is a minimum from a search about one site. It needn't be the lowest there, nor its charge the stable one. The cell has one defect for about 100 O, and a uniform background cancels any charge. Its O are matched to the perfect film's by the least movement, which also names any vacant site, and a distance from the defect is from the nearest of that site and its H. r²SCAN and LAK are meta-GGAs, and HSE06 is a screened hybrid. A shift is a core electron's binding energy, as XPS sees it, less its element's mean in the perfect cell. An initial-state shift has no hole, and is that of the depth of r²SCAN's 1s level, for the metals too. A shift with the hole comes from the cost in total energy of taking an electron from one atom's O 1s, In 3d, Ga 2p or Zn 2p shell and out of the cell, while the valence electrons relax, without spin, and the atoms and the other core electrons are held. That cost less the 1s level's depth is set against its mean over eight O, or two atoms of that metal, drawn at random from the perfect cell, and the difference is added to the initial-state shift. A defect's cell is aligned with the perfect one on the levels of the half of the atoms that lie furthest from the defect. The atoms described are any hydroxyl's O, the nearest metal to any H on metal and, where electrons are trapped, the nearby metal or pair of metals whose spheres gain most s electrons in r²SCAN. Beside an H, those must also match the metals that hold the electrons in our DFT code. If that leaves no O or no metal, the most changed one is added, which is that within 4 Å whose 1s level the defect moves most, up or down. In, Ga and Zn count as bonded to O within 2.65, 2.35 and 2.5 Å, and to H within 2.45, 2.2 and 2.25, and H to O within 1.3.", "film's_making": "The film is modelled by 8 cubic, periodic and stoichiometric cells of 171 atoms, with no surface and no hydrogen of their own. A learned potential cooled each from a melt, at 10 K/ps from 1,900 to 700 K, at no pressure. r²SCAN relaxed the cells to zero pressure, though a cube keeps a shear stress of about 1 GPa, and aged them: it put a vacancy (neutral, and +2) or a proton at each O, or a hydride beside each metal atom, relaxed, undid that and relaxed again, and kept any form that was over 0.04 eV lower with no O–O or metal–metal bond. A wider search can still find lower ones. A sputtered or ALD film isn't made so, and its structure may differ.", "known_errors": "An initial-state shift can have the wrong sign beside a defect: in our first 450 or so defects, r²SCAN's hole added 0.4 to 1.0 eV at a hydroxyl, and took 0.3 to 1.0 eV from a metal with trapped electrons, 0.2 ± 0.1 from a hydride's metal and 0.1 ± 0.2 from an O beside a vacancy. Beside a charged defect that was alone, with no free carriers, the shifts would be roughly 0.2 eV higher for each positive charge and lower for each negative one, which can be 100% of them, and that isn't added. The few drawn atoms leave the zero of the shifts with a hole unsure by about 0.04 eV, or 8% of a shift of 0.5 eV. In five defects' cells, a cutoff of 600 eV or four k-points moved r²SCAN's shifts by at most 0.01 eV, or 2% of their mean size. Between gases, such shifts were within about 5% of those of PySCF with all electrons, though each metal had only two or three gases. No larger cell was tried, and no second code has repeated a film.", "lab_check": "Against hydroxyls' measured O 1s shifts in eight crystalline hydroxides and oxyhydroxides, r²SCAN's were 14% (0.16 eV) off on average, mostly too small, which passes our bar of 25%. LAK's and HSE06's were 12% off. In amorphous InGaZnO₄, ZnGa₂O₄ and ZnAl₂O₄, seven separations of O 1s from a metal's line, less the same in that metal's own oxide, were 92% (0.23 eV) off in r²SCAN, which misses that bar, though the sources themselves scatter by 0.1 to 0.3 eV. The shifts of metal–metal bonds in GaSe and InSe had the right sign and were 33% too small, but are too few for a test. No shift at a vacancy or a hydride was checked.", "series": "XPS shifts: oxygen vacancies in amorphous In–Ga–Zn oxide (In:Ga:Zn = 1:2:1)", "cell": {"name": "cell 8, site 113", "atoms_with_no_defect": "In18 Ga36 Zn18 O99", "side_Å": 12.93, "film's_density_g/cm³": 5.66}, "charge": "0", "metals_about_the_vacant_site_in_the_perfect_film": "Ga2Zn", "atoms_within_4_Å_of_the_defect_or_described_below,_by_their_numbers_in_this_cell,_xyz_in_Å": "the vacant site: 0.00 0.00 0.00; Zn 57: -1.03 -1.25 -0.20; Ga 30: -0.43 0.86 -1.38; Ga 45: 0.58 0.16 2.20; O 143: 2.07 0.68 1.16; O 157: -0.99 -0.92 2.10; O 147: 0.68 2.44 -1.22; Ga 44: 2.76 -0.64 0.06; O 108: 2.35 -1.08 -1.64; O 131: -2.06 1.89 -1.28; O 77: -3.00 -0.80 0.32; O 138: 2.20 -2.14 1.02; O 134: -0.02 0.58 -3.22; O 92: 0.09 1.90 2.70; O 122: -1.16 -3.18 -0.35; Ga 39: -2.89 -0.42 2.24; Zn 66: 1.70 -0.15 -3.26; O 101: 1.49 -0.87 3.42; In 2: -3.70 1.11 -0.34; Zn 70: -1.80 2.69 2.29; O 75: -3.24 1.44 1.84", "about_this_form": ["The perfect film here is a lower form of the cell, to which the search for this defect led, though the drawn atoms are the first form's."], "atoms": [{"line": "O 1s of atom 134", "is": "the most changed O within 4 Å", "neighbours_(and_how_many_O_each_metal_has)": "Zn at 1.87 Å (4 O), Ga at 1.90 Å (3 O), In at 2.04 Å (5 O)", "from_the_defect_Å": 3.27, "in_the_perfect_film": "Ga at 1.85 Å (4 O), Zn at 1.88 Å (4 O), In at 2.09 Å (5 O)", "moved_from_there_Å": 0.11, "initial-state_shift_in_r²SCAN_eV": -0.17, "of_which_the_change_from_the_perfect_film_eV": -0.42, "shift_with_the_hole_eV": {"r²SCAN": -0.23, "LAK": -0.25, "HSE06": -0.24}}, {"line": "Ga 2p of atom 30", "is": "a metal with a share of the trapped electrons", "neighbours": "O at 1.90, 1.92 and 1.93 Å; nearest metal Zn at 2.49 Å", "from_the_defect_Å": 1.69, "in_the_perfect_film": "O at 1.83, 1.84, 1.85 and 1.86 Å; nearest metal Zn at 3.04 Å", "moved_from_there_Å": 0.29, "s_electrons_gained_in_r²SCAN": 0.13, "initial-state_shift_in_r²SCAN_eV": -0.21, "of_which_the_change_from_the_perfect_film_eV": -0.24, "shift_with_the_hole_eV": {"r²SCAN": -0.66, "LAK": -0.7, "HSE06": -0.71}}, {"line": "Zn 2p of atom 57", "is": "a metal with a share of the trapped electrons", "neighbours": "O at 1.94, 2.09 and 2.33 Å; nearest metal Ga at 2.49 Å", "from_the_defect_Å": 1.63, "in_the_perfect_film": "O at 1.87, 1.90, 2.04 and 2.16 Å; nearest metal Zn at 2.91 Å", "moved_from_there_Å": 0.43, "s_electrons_gained_in_r²SCAN": 0.04, "initial-state_shift_in_r²SCAN_eV": 0.38, "of_which_the_change_from_the_perfect_film_eV": 0.47, "shift_with_the_hole_eV": {"r²SCAN": -0.12, "LAK": -0.16, "HSE06": -0.18}}], "other_atoms_within_4_Å": {"columns": "the atom (and its neighbours), its distance from the defect in Å, its initial-state shift in r²SCAN, and the change in that from the perfect film, in eV", "rows": ["Ga 45 (4 O, was 5 O) 2.28 0.24 0.17", "O 143 (InGa2) 2.46 -0.03 0.30", "O 157 (Ga2Zn2) 2.50 0.36 0.36", "O 147 (InGa2) 2.81 -0.07 -0.20", "Ga 44 (4 O) 2.83 -0.07 -0.02", "O 108 (Ga2Zn) 3.06 -0.23 -0.03", "O 131 (InGaZn) 3.07 0.09 -0.35", "O 77 (In2GaZn) 3.12 -0.17 -0.03", "O 138 (Ga3) 3.23 -0.12 0.02", "O 92 (Ga2Zn2) 3.30 0.51 0.06", "O 122 (In2Zn2) 3.41 -0.54 -0.14", "Ga 39 (5 O) 3.68 0.16 0.14", "Zn 66 (4 O) 3.68 -0.31 -0.13", "O 101 (InGa2) 3.83 -0.23 0.12", "In 2 (5 O) 3.88 -0.01 -0.12", "Zn 70 (4 O) 3.97 0.28 0.00", "O 75 (In2GaZn) 4.00 0.37 -0.07"]}, "initial-state_shifts_in_r²SCAN_of_the_cell's_98_O": {"mean_change_from_the_perfect_film_of_the_12_within_4_Å_eV": -0.03, "greatest_eV": {"here": 0.8, "at_the_same_sites_in_the_perfect_film": 0.82}, "number_over_+0.8_eV": {"here": 0, "at_the_same_sites_in_the_perfect_film": 2}}, "mean_seconds_for_one_hole_on_16_vCPUs,_with_the_last_two_starting_from_r²SCAN's_orbitals": {"the start in PBEsol": 243, "r²SCAN": 391, "LAK": 407, "HSE06": 2549}, "run_times": ["r²SCAN ground state, with core levels and field gradients, in VASP, 2 runs (170 to 171 atoms): 571 to 610 s each on 16 vCPUs (Intel Xeon).", "single points with a core hole in r²SCAN, then LAK, then HSE06, in VASP, 3 runs (170 atoms): 2,890 to 3,961 s each on 16 vCPUs (AMD EPYC, Intel Xeon).", "LAK ground state, with core levels and field gradients, in VASP (170 atoms): 790 s on 16 vCPUs (Intel Xeon).", "HSE06 ground state, with core levels and field gradients, in VASP (170 atoms): 3,836 s on 16 vCPUs (AMD EPYC)."]}